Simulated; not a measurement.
{"formula": "HfZn3", "space_group": "P6_3/mmc", "property": "plasma frequency and Fermi velocity", "method": {"name": "r²SCAN", "program": "The DFT code and BoltzTraP2 26.3.1", "known_error": "In our tests on 28 metals, its plasma frequencies missed the measured ones by 13% in the median and were mostly too high, most of all in the magnets Fe and FeSn, at 1.7 and 2.6 times the measured."}, "notes": ["BoltzTraP2 interpolated the bands from 152 irreducible k-points. The sums over the Fermi surface are at 300 K, without spin–orbit coupling. The plasma frequency is Drude's, unscreened. All electrons are taken to have one mean free path λ, which isn't calculated. Correlations that make electrons heavier are left out."], "structure": {"cell": {"a": 5.783, "c": 4.321}, "sites": [["Hf", "2c", "1/3", "2/3", 0.25], ["Zn", "6h", 0.842, 0.684, 0.25]], "relaxed_in": "r²SCAN", "starting_structure": "a calculated one from the Materials Project"}, "values": {"plasma_frequency_eV": 4.55, "rms_fermi_velocity_1e5_m_per_s": 5.23, "resistivity_times_mean_free_path_1e-16_ohm_m2": 13.8, "lowest_plasma_frequency_eV": 4.41, "highest_plasma_frequency_eV": 4.62, "resistivity_times_mean_free_path_along_best_axis_1e-16_ohm_m2": 13.7, "resistivity_times_mean_free_path_along_worst_axis_1e-16_ohm_m2": 14.0}, "ground_state": {"method": "r²SCAN", "program": "dft", "energy_above_hull_meV_per_atom": 8, "magnetic_order": "none"}, "notes_on_the_results": {"notes": ["The plasma frequency is 4.62 eV in the ab plane and 4.41 along c, with a root mean square of 4.55. On their own k-mesh, these sums have 0.45 states per eV and atom at the Fermi level.", "The resistivity times λ is 13.7 × 10⁻¹⁶ Ω m² in the ab plane and 14.0 along c, with a harmonic mean of 13.8."]}, "run_times": {"this_property": ["r²SCAN single point with band energies, 2 runs (8 atoms, 441 k-points): 12 s (bands at 60 k-points) and 16 s (bands at 152 k-points) on 4 vCPUs (AMD EPYC).", "r²SCAN single point with band energies (8 atoms, 441 k-points, bands at 320 k-points): 14 s on 16 vCPUs (AMD EPYC).", "BoltzTraP2, band interpolation and Boltzmann transport, 2 runs (8 atoms): 8 s (5 bands, 152 irreducible k-points) and 9 s (4 bands, 60 irreducible k-points) on 4 vCPUs (Intel Xeon).", "Together these used 6.7 vCPU-minutes."]}}